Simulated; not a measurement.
{"formula": "BS", "space_group": "R-3m", "property": "lattice thermal conductivity", "of": {"temperature_K": 300}, "method": {"name": "the phonons' Boltzmann equation with three-phonon, four-phonon and isotope scattering, and wave-like tunnelling between branches, on forces from r²SCAN+rVV10", "program": "The DFT code, phono3py 4.13 and FourPhonon 1.3, with our own scripts for the force constants", "known_error": "In our test of r²SCAN+rVV10 near 300 K on 14 crystals of layers or chains, and none of molecules, it was typically a factor of 1.4 from the measured value, and mostly too high."}, "notes": ["The conductivity is a mean over directions, for the perfect lattice as it is at 0 K, whether or not that survives to this temperature.", "The force constants were fitted to the forces in 108 randomly displaced supercells, with Born charges found by perturbation theory with r²SCAN.", "The strongest bonds set the cubic forces' share, which says little of a loosely held atom.", "The carriers' medians are weighted by the heat that each mode carries, and that of the free path needn't be the product of the other two. These medians follow whichever modes still carry the heat, so more scattering can raise them.", "Branches are counted from the lowest at each wavevector.", "The phonons' mesh has 3,969 wavevectors, and a listed mode's share of the heat is that of all its equivalent wavevectors together. The modes nearest Γ also stand for the longer waves that the mesh misses, so their shares, and those of the lowest frequencies, depend on the mesh.", "The grains' walls are taken to scatter every phonon.", "Wavevectors q are in the reciprocal axes of the conventional cell.", "The remaining notes are on the crystal's structure and ground state.", "The gap in r²SCAN+rVV10 is typically 20 to 30% too narrow, by our tests."], "caution": "Some of these results are doubtful; see the notes after them.", "structure": {"cell": {"a": 3.05, "c": 20.446}, "sites": [["B", "6c", 0, 0, 0.0415], ["S", "6c", 0, 0, 0.251]], "relaxed_in": "r²SCAN+rVV10", "starting_structure": "a calculated one from the Open Quantum Materials Database"}, "values": {"conductivity_W_per_m_K": 150, "conductivity_by_axis_W_per_m_K": null, "isotopically_pure_conductivity_W_per_m_K": 170, "conductivity_in_100_nm_grains_W_per_m_K": 50, "frequency_below_which_heat_is_carried_in_100_nm_grains_cm-1": {"50%": 204, "90%": 332}, "percent_of_heat_by_the_lowest_three_branches_in_100_nm_grains": 79, "lattice_thermal_diffusivity_mm2_per_s": 80, "isochoric_heat_capacity_MJ_per_m3_K": 1.91, "heat_carriers": {"median_free_path_nm": 250, "median_speed_km_per_s": 5.6, "median_lifetime_ps": 39, "percent_of_heat_capacity_that_carries_half_the_heat": 3.7}, "frequency_below_which_heat_is_carried_cm-1": {"50%": 152, "90%": 278}, "percent_of_heat_by_frequency_cm-1": {"0 to 50": 7, "50 to 100": 18, "100 to 150": 24, "150 to 200": 22, "200 to 250": 14, "250 to 300": 7, "300 to 350": 5, "over 350": 3}, "percent_of_heat_by_branch": {"1": 28, "2": 29, "3": 33, "4": 3, "5": 4, "6": 2, "7 to 12": 0}, "modes_that_carry_the_most_heat": [{"branch": 3, "at": "q = (1/21, 0, 0)", "equivalent_wavevectors": 6, "frequency_cm-1": 67, "speed_km_per_s": 11, "lifetime_ps": 83, "percent_of_heat": 1.6}, {"branch": 3, "at": "q = (0, 1/21, 1/3)", "equivalent_wavevectors": 6, "frequency_cm-1": 68, "speed_km_per_s": 11, "lifetime_ps": 94, "percent_of_heat": 1.4}, {"branch": 3, "at": "q = (1/21, 0, 1/3)", "equivalent_wavevectors": 6, "frequency_cm-1": 68, "speed_km_per_s": 11, "lifetime_ps": 87, "percent_of_heat": 1.4}, {"branch": 2, "at": "q = (1/21, 0, 0)", "equivalent_wavevectors": 6, "frequency_cm-1": 43, "speed_km_per_s": 7.0, "lifetime_ps": 170, "percent_of_heat": 1.3}, {"branch": 3, "at": "q = (0, 1/21, 2/3)", "equivalent_wavevectors": 6, "frequency_cm-1": 70, "speed_km_per_s": 10, "lifetime_ps": 88, "percent_of_heat": 1.0}, {"branch": 2, "at": "q = (1/21, 0, 1/3)", "equivalent_wavevectors": 6, "frequency_cm-1": 44, "speed_km_per_s": 6.8, "lifetime_ps": 150, "percent_of_heat": 0.9}, {"branch": 3, "at": "q = (1/21, 0, 2/3)", "equivalent_wavevectors": 6, "frequency_cm-1": 70, "speed_km_per_s": 10, "lifetime_ps": 79, "percent_of_heat": 0.9}, {"branch": 2, "at": "q = (0, 1/21, 1/3)", "equivalent_wavevectors": 6, "frequency_cm-1": 44, "speed_km_per_s": 6.8, "lifetime_ps": 140, "percent_of_heat": 0.8}], "heat_capacity_weighted_anharmonic_linewidth_percent_of_frequency": 0.25, "cubic_forces_at_classical_thermal_displacements_percent_of_harmonic": 11, "four_phonon_percent_of_heat_carrying_phonons_scattering": 2, "tunnelling_percent_of_conductivity": 0}, "ground_state": {"method": "r²SCAN+rVV10", "program": "dft", "energy_above_hull_meV_per_atom": 0, "magnetic_order": "none"}, "notes_on_the_results": {"notes": ["The values by direction aren't settled, since the mesh of phonons is too coarse for them.", "The conductivity would be 3% higher without four-phonon scattering, and 13% lower in the relaxation-time approximation.", "Our own correction for the longest sound waves, which phono3py's mesh samples poorly, gives 4% of the conductivity.", "By the fitted force constants, the lowest optical mode at Γ is 211 cm⁻¹, moving the atoms mostly perpendicular to c, with 84% of its kinetic energy on S and 16% on B; and the lowest mode of the waves that double the cell, at q = (0, 0, 3/2), is 34 cm⁻¹, moving the atoms mostly perpendicular to c, with 75% of its kinetic energy on S and 25% on B. Under 40 cm⁻¹ the fit can be off by tens of cm⁻¹, and can hide a weak instability. A mode can be low because its atoms are heavy, so these shares needn't show which atom is held most loosely.", "A separate calculation of its harmonic spectrum, by frozen waves, found no imaginary mode at its own wavevectors.", "The remaining notes are on the crystal's structure and ground state.", "The crystal's relaxation began in space group C2/m with 4 atoms in the primitive cell, and ended within 0.03 Å of the higher symmetry of space group R-3m."]}, "run_times": {"this_property": ["Drawing of randomly displaced supercells: 1 s on 4 vCPUs (Intel Xeon).", "r²SCAN+rVV10 single point, 30 runs: from 4 s (28 atoms, 18 k-points) to 8 s (32 atoms, 36 k-points) on 16 vCPUs, summing to 2.8 min.", "r²SCAN+rVV10 single point, 82 runs: from 4 s (20 atoms, 18 k-points) to 10 s (32 atoms, 12 k-points) on 4 vCPUs (AMD EPYC), summing to 8.5 min.", "r²SCAN DFPT permittivity and Born charges with their ground state (4 atoms, 200 k-points, further k-points of its own for the field's response): 6 s on 4 vCPUs (AMD EPYC).", "phono3py and FourPhonon, phonon Boltzmann transport with three-phonon scattering and randomly sampled four-phonon processes, after a fit of force constants to given forces (4 atoms, 3,969 three-phonon q-points): 5.7 min on 16 vCPUs (AMD EPYC).", "Together these used 2.8 vCPU-hours."]}}